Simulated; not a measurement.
{"formula": "Sr2LaRhO6", "space_group": "P2_1/c", "property": "relaxed structure and formation energy", "method": {"name": "r²SCAN", "program": "dft", "known_error": "On oxides and halides in our tests, it missed measured formation enthalpies by 0.07 eV per atom and volumes by 1% on average. Its competing phases and elements may have used any of our builds. Put on one zero, their energies agreed within 0.13 meV per atom in nine of ten, but about one magnetic run in fifty ended in another state."}, "notes": ["A learned potential took the relaxation's first steps, and DFT finished it. No distortion of lower symmetry was looked for, except any that an order of spins or orbitals brings, so the crystal may be unstable against one.", "The hull is built from a list of measured and predicted phases of these elements, in the same method. Most of those were relaxed by a learned potential and then loosely by DFT, which in a few left the potential's cell as it was.", "In our tests the cohesive energies of 22 transition metals missed by 0.4 eV per atom on average, and a compound carries its elements' errors in proportion.", "The states at the Fermi level are averaged over about 0.1 eV.", "A label such as O1 counts that element's sites, in the structure's order.", "The formation energy is relative to fcc Sr (ferromagnetic in r²SCAN, unlike the real metal; the moments lower that metal by about 8 meV per Sr atom), double hcp La, fcc Rh and O₂ molecules.", "Our list of phases has no other structure of this formula, so none was compared.", "Without a U, r²SCAN can turn an insulating oxide or halide with moments into a metal.", "The calculation leaves out spin–orbit coupling, which is strong on Rh, and can change or remove the moments, and with them the order and any gap.", "r²SCAN can give a metal moments that are too large, or that the real one lacks, and can choose the wrong order."], "structure": {"cell": {"a": 5.871, "b": 5.978, "c": 10.086, "beta": 124.35}, "sites": [["Sr", "4e", 0.2674, 0.0465, 0.7521], ["La", "2a", 0, 0, 0], ["Rh", "2d", 0.5, 0, 0.5], ["O", "4e", 0.1845, 0.0287, 0.2765], ["O", "4e", 0.2812, 0.6898, 0.0471], ["O", "4e", 0.3694, 0.2314, 0.0531]], "relaxed_in": "r²SCAN", "before_relaxation": {"source": "a calculated one from the Alexandria database", "space_group": "P2_1/c", "cell": {"a": 5.908, "b": 6.039, "c": 10.197, "beta": 124.38}, "sites": [["Sr", "4e", 0.2653, 0.0471, 0.7507], ["La", "2a", 0, 0, 0], ["Rh", "2d", 0.5, 0, 0.5], ["O", "4e", 0.1818, 0.0309, 0.2734], ["O", "4e", 0.2775, 0.6901, 0.0471], ["O", "4e", 0.369, 0.2296, 0.0528]]}}, "values": {"formation_energy_eV_per_atom": -2.447, "energy_above_hull_meV_per_atom": 47, "cohesive_energy_eV_per_atom": 5.45, "band_gap_eV": 0.0, "states_at_fermi_level_per_eV_per_atom": 0.34, "unenhanced_sommerfeld_coefficient_mJ_per_K2_per_mol_of_atoms": 0.81, "density_g_per_cm3": 5.83, "volume_Å3_per_atom": 14.61, "magnetic_order": "ferromagnetic", "kind_of_order_is_decided_in_this_method": true, "net_moment_μB_per_formula_unit": 2.0, "dimensions_of_bonding": 3, "is_polar": false, "nearest_neighbours_Å": {"Rh–O": 1.96, "La–O": 2.35, "Sr–O": 2.54}, "neighbours": {"Sr": "8 O at 2.54 to 3.04 Å [2 more O at 3.42 to 3.50 Å]", "La": "6 O (2 at 2.35 and 4 at 2.36 Å) [LaO₆ octahedron, angles 87 to 93°]", "Rh": "6 O (4 at 1.96 and 2 at 1.98 Å) [RhO₆ octahedron]", "O1": "1 Rh at 1.96 Å, 1 La at 2.36 Å and 2 Sr at 2.54 and 2.62 Å", "O2": "1 Rh at 1.96 Å, 1 La at 2.35 Å and 3 Sr (1 at 2.54, 1 at 2.75 and 1 at 3.04 Å)", "O3": "1 Rh at 1.98 Å, 1 La at 2.36 Å and 3 Sr (1 at 2.54, 1 at 2.74 and 1 at 2.96 Å)"}, "shortest_distances_of_other_pairs_Å": {"Sr–Rh": 3.41, "Sr–La": 3.43}, "lowest_mixture_of_other_formulas": [{"formula": "Sr2RhO4", "space_group": "I4_1/acd", "share_of_atoms": 0.7, "formation_energy_eV_per_atom": -2.217, "structure_is_from": "the Materials Project"}, {"formula": "La2O2(O2)", "space_group": "C2/m", "share_of_atoms": 0.3, "formation_energy_eV_per_atom": -3.141, "structure_is_by_analogy": true}], "energy_above_that_mixture_meV_per_atom": 47}, "notes_on_the_results": {"notes": ["Through its 8 O, Sr shares faces with 1 La and 1 Rh, edges with 4 Sr, 2 La and 2 Rh, and corners with 6 Sr, 1 La and 1 Rh. Through its 6 O, La shares faces with 2 Sr, edges with 4 Sr, and corners with 2 Sr and 6 Rh. Through its 6 O, Rh shares faces with 2 Sr, edges with 4 Sr, and corners with 2 Sr and 6 La."]}, "run_times": {"relaxation_and_ground_state": ["The learned potential PET-MAD, first guess at the structure, which DFT may not use (20 atoms): 10 s on 4 vCPUs (Intel Xeon).", "r²SCAN single point (20 atoms, 36 k-points, spin-polarised): 33 s on 4 vCPUs (AMD EPYC).", "r²SCAN single point, 18 runs: from 10 s (20 atoms, 96 k-points, light settings) to 3.0 min (40 atoms, 240 k-points, spin-polarised) on 16 vCPUs (AMD EPYC), summing to 15 min.", "r²SCAN relaxation, 4 runs (spin-polarised): from 50 s (20 atoms, 140 k-points, 8 steps) to 6.7 min (80 atoms, 40 k-points, 10 steps) on 16 vCPUs (AMD EPYC), summing to 13 min.", "r²SCAN single point with band energies, 3 runs (20 atoms, 480 k-points, spin-polarised): from 62 s (bands at 27 k-points) to 85 s (bands at 251 k-points) on 16 vCPUs (AMD EPYC), summing to 3.7 min.", "Together these used 8.4 vCPU-hours."]}}